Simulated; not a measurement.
{"formula": "MgB3O3(OH)5·5H2O", "space_group": "P-1", "property": "relaxed structure and formation energy", "method": {"name": "r²SCAN+rVV10", "program": "dft", "known_error": "On molecular and organic crystals with hydrogen in our tests, none with a Hubbard U, it put 14 formation energies 0.1 eV per atom below their measured enthalpies, and made volumes 5% too small, on average. Its competing phases and elements may have used any of our builds. Put on one zero, their energies agreed within 0.13 meV per atom in nine of ten, but about one magnetic run in fifty ended in another state."}, "notes": ["The hull is built from a list of measured and predicted phases of these elements, in the same method. Most of those were relaxed by a learned potential and then loosely by DFT, which in a few left the potential's cell as it was.", "The formation energy leaves out zero-point energy, which matters with so much hydrogen.", "A label such as H1 counts that element's sites, in the structure's order.", "The formation energy is relative to hcp Mg, H₂ molecules, α-rhombohedral B and O₂ molecules.", "The gap in r²SCAN+rVV10 is typically 20 to 30% too narrow, by our tests."], "caution": "Some of these results are doubtful; see the notes after them.", "structure": {"cell": {"a": 6.376, "b": 8.246, "c": 10.443, "alpha": 105.75, "beta": 99.14, "gamma": 109.24}, "sites": [["Mg", "2i", 0.1958, 0.3463, 0.2689], ["H", "2i", 0.0419, 0.7226, 0.19], ["H", "2i", 0.0292, 0.297, 0.4659], ["H", "2i", 0.0819, 1.0179, 0.8743], ["H", "2i", 0.1364, 0.5468, 0.7599], ["H", "2i", 0.1737, 0.2508, 0.7664], ["H", "2i", 0.146, 0.9044, 0.4017], ["H", "2i", 0.1947, 0.0271, 0.1647], ["H", "2i", 0.1824, 0.7269, -0.0005], ["H", "2i", 0.2294, 0.2285, 0.4788], ["H", "2i", 0.2441, 0.5227, 0.0819], ["H", "2i", 0.2898, 0.3373, 0.0295], ["H", "2i", 0.3177, 0.6883, 0.4536], ["H", "2i", 0.377, 0.5336, 0.616], ["H", "2i", 0.4239, 0.7055, 0.3281], ["H", "2i", 0.4054, 0.1216, 1.028], ["B", "2i", 0.3064, 0.9833, 0.6027], ["B", "2i", 0.3522, 0.7678, 0.7265], ["B", "2i", 0.4957, 0.8835, 0.1456], ["O", "2i", 0.0492, 0.2897, 0.7427], ["O", "2i", 0.0743, 0.0721, 0.1826], ["O", "2i", 0.1431, 0.6681, 0.7641], ["O", "2i", 0.1937, 0.3327, 0.4697], ["O", "2i", 0.213, 0.3999, 0.0875], ["O", "2i", 0.2434, 0.0151, 0.4826], ["O", "2i", 0.2573, 0.7417, 0.0927], ["O", "2i", 0.2659, 0.8091, 0.6001], ["O", "2i", 0.3331, 0.6186, 0.3661], ["O", "2i", 0.3614, 0.1553, 0.9468], ["O", "2i", 0.4064, 0.1318, 0.7218], ["O", "2i", 0.4755, 0.6493, 0.6907], ["O", "2i", 0.4901, 0.0636, 0.1655]], "relaxed_in": "r²SCAN+rVV10", "before_relaxation": {"source": "a measured one from the Crystallography Open Database", "space_group": "P-1", "cell": {"a": 6.445, "b": 8.348, "c": 10.607, "alpha": 105.58, "beta": 98.85, "gamma": 108.98}, "sites": [["Mg", "2i", 0.1985, 0.347, 0.2679], ["H", "2i", 0.027, 0.731, 0.202], ["H", "2i", 0.058, 0.298, 0.461], ["H", "2i", 0.06, 0.994, 0.859], ["H", "2i", 0.145, 0.59, 0.766], ["H", "2i", 0.159, 0.263, 0.757], ["H", "2i", 0.186, 0.937, 0.426], ["H", "2i", 0.19, 0.036, 0.165], ["H", "2i", 0.204, 0.739, 0.017], ["H", "2i", 0.24, 0.248, 0.473], ["H", "2i", 0.255, 0.509, 0.08], ["H", "2i", 0.264, 0.332, 0.027], ["H", "2i", 0.305, 0.672, 0.442], ["H", "2i", 0.399, 0.562, 0.637], ["H", "2i", 0.403, 0.686, 0.326], ["H", "2i", 0.406, 0.128, 0.998], ["B", "2i", 0.3116, 0.9826, 0.6053], ["B", "2i", 0.3509, 0.769, 0.7274], ["B", "2i", 0.4992, 0.8895, 0.1471], ["O", "2i", 0.0522, 0.2869, 0.7434], ["O", "2i", 0.0809, 0.0785, 0.1788], ["O", "2i", 0.1415, 0.6713, 0.7632], ["O", "2i", 0.1923, 0.3303, 0.4649], ["O", "2i", 0.2239, 0.4057, 0.0909], ["O", "2i", 0.2486, 0.016, 0.4886], ["O", "2i", 0.2652, 0.7504, 0.0907], ["O", "2i", 0.2675, 0.8096, 0.603], ["O", "2i", 0.3315, 0.6167, 0.3651], ["O", "2i", 0.3546, 0.1496, 0.9402], ["O", "2i", 0.413, 0.1284, 0.7214], ["O", "2i", 0.4737, 0.6506, 0.6926], ["O", "2i", 0.4943, 0.0666, 0.1661]]}}, "values": {"formation_energy_eV_per_atom": -1.586, "energy_above_hull_meV_per_atom": 0, "cohesive_energy_eV_per_atom": 4.49, "band_gap_eV": 5.73, "gap_is_direct": false, "least_direct_gap_eV": 5.86, "density_g_per_cm3": 1.94, "volume_Å3_per_atom": 7.5, "magnetic_order": "none", "dimensions_of_bonding": 1, "is_polar": false, "nearest_neighbours_Å": {"H–O": 0.97, "B–O": 1.36, "Mg–O": 2.01}, "neighbours": {"Mg": "6 O at 2.01 to 2.13 Å [MgO₆ octahedron, angles 85 to 96°]", "H1, H4, H6, H7, H9, H10, H11 and H13": "1 O at 0.98 to 0.99 Å, facing 1 O at 1.75 to 1.95 Å (O–H···O 152 to 175°)", "H2, H3, H12, H14 and H15": "1 O at 0.98 to 0.99 Å, facing 1 O at 1.68 to 1.73 Å (O–H···O 160 to 178°)", "H5": "1 O at 0.97 Å, facing 1 O at 2.08 Å (O–H···O 154°)", "H8": "1 O at 0.97 Å, facing 1 O at 2.30 Å (O–H···O 122°)", "B1": "3 O (1 at 1.36, 1 at 1.37 and 1 at 1.38 Å)", "B2 and B3": "4 O at 1.44 to 1.52 Å", "O1": "2 H at 0.97 and 0.98 Å (107° apart)", "O2, O4, O5 and O9": "2 H at 0.98 to 0.99 Å (105 to 112° apart) and 1 Mg at 2.01 to 2.13 Å", "O3 and O12": "1 H at 0.98 Å, 1 B at 1.45 to 1.49 Å and 1 Mg at 2.06 to 2.09 Å", "O6, O7 and O10": "1 H at 0.97 to 0.99 Å and 1 B at 1.38 to 1.48 Å", "O8, O11 and O13": "2 B at 1.36 to 1.52 Å (122 to 126° apart)"}, "lowest_mixture_of_other_formulas": [{"formula": "MgB2O(OH)6", "space_group": "P4_2/n", "share_of_atoms": 0.5, "formation_energy_eV_per_atom": -1.852, "structure_is_from": "the Materials Project"}, {"formula": "H2O", "space_group": "R-3", "share_of_atoms": 0.281, "formation_energy_eV_per_atom": -1.067, "structure_is_from": "the Materials Project"}, {"formula": "H3BO3", "space_group": "P3_2", "share_of_atoms": 0.219, "formation_energy_eV_per_atom": -1.633, "structure_is_from": "the Materials Project"}], "energy_above_that_mixture_meV_per_atom": -3}, "measured": ["Measured at an unlisted temperature: a = 6.445 Å, b = 8.348 Å, c = 10.607 Å, α = 105.58°, β = 98.85° and γ = 108.98° (Corazza, Acta Crystallographica, Section B, 1974; COD 9007596). The relaxed volume is 4.3% smaller. In the measured cell, the relaxed fractional coordinates put every atom but H within 0.09 Å of its measured place, and every H within 0.34 Å. A measured place of H is often rough, above all where it was found with X-rays, which hardly see H and put it too near the atom that it is bonded to.", "Measured: density 1.86 g/cm³ (kurnakovite).", "Measured: density 1.855 g/cm³ (kurnakovite, calculated from X-ray cell)."], "notes_on_the_results": {"notes": ["DFT reaches this structure both by itself and after a learned potential has taken the relaxation's first steps. No distortion of lower symmetry was looked for, except any that an order of spins or orbitals brings, so the crystal may be unstable against one.", "Through its 6 O, Mg shares corners with 2 B. Through its 3 O, B1 shares corners with 2 B (B–O–B 122°). Through its 4 O, B2 shares corners with 2 Mg and 2 B (B–O–B 122 to 126°). Through its 4 O, B3 shares corners with 2 B (B–O–B 122 to 126°).", "The strongest bonds, judged by their lengths, form chains and separate H₂O groups, and the shortest contact between those is H–O at 1.69 Å. That joins two of one kind of part, and not parts of different kinds. Between atoms other than H it is O–O at 2.66 Å.", "Learned potentials relaxed some other structures of this formula and put them higher, and DFT didn't calculate them, so one may still be lower. The nearest is in space group P2_1/c, and is estimated to lie about 5 meV per atom higher.", "The relaxed crystal is itself among the listed phases, one from the Materials Project, and the Materials Project or the COD lists a sample in its space group.", "No moments survive from a start with parallel spins.", "The band gap is indirect, from the zone-boundary point k = (0.5, −0.5, 0) to Γ. The least direct gap lies at Γ. Here k is in the reciprocal axes of the conventional cell."]}, "run_times": {"relaxation_and_ground_state": ["The learned potential PET-MAD, first guess at the structure, which DFT may not use (64 atoms): 36 s on 4 vCPUs (AMD EPYC).", "r²SCAN+rVV10 single point, 2 runs (64 atoms, 24 k-points, spin-polarised): 17 s each on 16 vCPUs (AMD EPYC).", "r²SCAN+rVV10 relaxation, 4 runs (64 atoms): from 11 s (18 k-points, 3 steps) to 28 s (96 k-points, 2 steps) on 16 vCPUs (AMD EPYC), summing to 82 s.", "r²SCAN+rVV10 single point with band energies, 2 runs (64 atoms, 24 k-points): 14 s (bands at 29 k-points) and 25 s (bands at 90 k-points) on 16 vCPUs (AMD EPYC).", "Together these used 44 vCPU-minutes."]}}